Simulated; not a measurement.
{"formula": "TcBr3", "space_group": "Pmmn", "property": "effective masses", "method": {"name": "r²SCAN+rVV10 without spin–orbit coupling or phonons, as the bare bands' conductivity masses, averaged over each edge's carriers at 300 K", "program": "The DFT code and BoltzTraP2 26.3.1", "known_error": "We have no test on magnets or on bands as narrow as its holes', whose masses depend strongly on the functional, and whose real carriers often hop as small polarons."}, "notes": ["A carrier's mass is the harmonic mean over directions.", "The distance to the next band is the least at one k-point, among the states within 0.1 eV of the edge.", "The moments are held in their order, which a real crystal may have lost at 300 K. Another order, even of nearly the same energy, can halve or double a heavy mass.", "The remaining notes are on the crystal's structure and ground state.", "A real form can lie above another if it is made at high pressure or temperature. DFT can also misrank two forms, as r²SCAN puts rutile above anatase, and hcp Co above bcc.", "Without a U, the gap in r²SCAN+rVV10 of a compound with moments on an open d shell can be several times too narrow.", "r²SCAN+rVV10 can choose the wrong magnetic order, or give one to a crystal that really has none."], "caution": "Some of these results are doubtful; see the notes after them.", "structure": {"origin_choice": 2, "cell": {"a": 6.026, "b": 11.197, "c": 6.47}, "sites": [["Tc", "4f", 0.023, 0.25, 0.242], ["Br", "2a", 0.25, 0.25, 0.9167], ["Br", "2b", 0.25, 0.75, 0.4559], ["Br", "4e", 0.25, 0.0869, 0.404], ["Br", "4e", 0.25, 0.599, 0.9086]], "relaxed_in": "r²SCAN+rVV10", "starting_structure": "a measured one from the Crystallography Open Database"}, "values": {"electron_mass_mₑ": 2.1, "electron_masses_by_direction_mₑ": {"along a": 0.83, "along c": 5.5, "along b": 22}, "electron_density_of_states_mass_mₑ": 4.4, "effective_density_of_conduction_states_at_300_K_per_cm3": 2.3e+20, "distance_to_the_next_conduction_band_of_its_spin_eV": 0.0, "hole_mass_mₑ": 22, "hole_masses_by_direction_mₑ": {"along c": 16, "along b": 26, "along a": 28}, "hole_density_of_states_mass_mₑ": 14, "effective_density_of_valence_states_at_300_K_per_cm3": 1.4e+21, "distance_to_the_next_valence_band_of_its_spin_eV": 0.0}, "ground_state": {"method": "r²SCAN+rVV10", "program": "dft", "energy_above_hull_meV_per_atom": 31, "magnetic_order": "antiferromagnetic"}, "notes_on_the_results": {"notes": ["The gap of these bands, 0.47 eV, is well under HSE06's, 1.51, so their edges may be other states than the real ones, or have other shapes.", "The magnetic cell is twice as large as the crystal's primitive cell. That folds the bands, so the next band can be the same one, brought from another wavevector.", "The remaining notes are on the crystal's structure and ground state.", "Another structure of this formula, one built by analogy with a form of TcCl₃, in space group R-3m, lies 22 meV per atom below the crystal.", "In its magnetic order, a distortion shifts atoms by up to 0.04 Å, which is averaged out in the structure that is given."]}, "run_times": {"this_property": ["r²SCAN+rVV10 single point with band energies, 9 runs (32 atoms, 45 k-points, spin-polarised): from 24 s (bands at 1 k-point) to 3.9 min (bands at 160 k-points) on 16 vCPUs (AMD EPYC), summing to 19 min.", "BoltzTraP2, band interpolation and Boltzmann transport (32 atoms, 26 bands, 559 irreducible k-points): 14 s on 4 vCPUs (AMD EPYC).", "Together these used 5.0 vCPU-hours."]}}